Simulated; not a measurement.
{"formula": "ZnAlON", "space_group": "Pmc2_1", "property": "vacancy", "of": {"defect": "Zn vacancy", "charge": 0}, "method": {"name": "r²SCAN supercell, relaxed in a fixed cell", "program": "dft", "known_error": "In 25 pure metals the vacancy's energy was 0.3 eV from the measured one on average and up to 1.1 eV off, and five vacancies other than O's in compounds with a gap were 0.2 to 1.1 eV too low; no alloy or metallic compound was checked, and of magnetic compounds only two oxides, whose O vacancies were 0.3 and 0.9 eV too high."}, "notes": ["It is in a supercell of 96 atoms that repeats every 10.9 Å.", "In the compound the chemical potential of Zn is at most its element's, and wherever it is lower, the vacancy costs less by as much.", "Only the neutral defect was calculated, though in a crystal with a gap a charged one may cost less.", "The remaining notes are on the crystal's structure and ground state.", "The gap of an oxide of Zn, Cd, In or tetravalent Sn in r²SCAN is often half the real one."], "caution": "Some of these results are doubtful; see the notes after them.", "values": {"formation_energy_with_its_atom_put_in_its_element_eV": 4.22, "the_same_with_no_atom_moved_eV": 5.05, "element_as": "hcp Zn (space group P6_3/mmc)", "change_of_net_moment_muB": 2.0}, "structure": {"cell": {"a": 3.146, "b": 5.514, "c": 5.084}, "sites": [["Zn", "2a", 0, 0.1504, 0], ["Al", "2b", 0.5, 0.3352, 0.4872], ["O", "2b", 0.5, 0.3609, 0.8456], ["N", "2a", 0, 0.1899, 0.3849]], "relaxed_in": "r²SCAN", "starting_structure": "a calculated one from the Open Quantum Materials Database"}, "ground_state": {"method": "r²SCAN", "program": "dft", "energy_above_hull_meV_per_atom": 0, "magnetic_order": "none"}, "notes_on_the_results": {"notes": ["Relaxing moves the nearest atoms: 2 N by 0.22 Å outwards on average; 2 O by 0.11 Å outwards.", "The crystal's gap in r²SCAN is 2.48 eV, and the vacancy leaves 1.0 empty states in it, about 0.9 eV above the valence band, and 1.0 empty states in it, about 1.2 eV above the valence band.", "Many real oxides, nitrides and halides trap a hole on one or two anions beside a cation's vacancy, and a functional without exact exchange tends to spread it. So such a vacancy's empty levels may lie much deeper in the gap, and nothing here shows that it is a shallow acceptor.", "A learned potential (PET-OMat) gave DFT its first guess, and found no other low minimum by pushing the atoms around this vacancy. Four further starting structures for DFT had a new bond between two of the vacancy's anions. Those gave no clearly lower form. Also relaxed: the same site from a starting structure with bonded anions, 2.14 eV higher (its largest move is N's 0.98 Å, its shortest new contact is N–N at 1.79 Å and its highest filled level lies about 0.6 eV above the valence band); the same site from a starting structure with bonded anions, 3.45 eV higher (its largest move is O's 1.42 Å, its shortest new contact is N–O at 1.60 Å and its highest filled level lies about 0.6 eV above the valence band)."]}, "run_times": {"this_property": ["The learned potential PET-OMat, relaxations of a supercell with a vacancy (95 atoms, 1 defect position): 86 s on 16 vCPUs (AMD EPYC).", "r²SCAN relaxation in a fixed cell, 9 runs (9 k-points): from 31 s (96 atoms, 5 steps) to 1.9 min (95 atoms, 12 steps) on 16 vCPUs (Intel Xeon), summing to 9.5 min.", "r²SCAN single point, 15 runs (95 atoms, spin-polarised): from 22 s to 69 s (both of those: 9 k-points) on 16 vCPUs, summing to 11 min.", "r²SCAN single point, 2 runs (8 atoms): 5 s (192 k-points) and 7 s (108 k-points) on 4 vCPUs (Intel Xeon).", "Together these used 5.8 vCPU-hours.", "Its runs, timed or not, include those on the perfect crystal, but not any shared ones behind its element's energy."]}}